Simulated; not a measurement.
{"material": "Ni₂Si on N-terminated diamond(111)", "family": "contacts to diamond", "design": {"semiconductor": "diamond", "face": "(111)", "contact": "Ni2Si", "termination": "N"}, "name": "Ni₂Si on N-terminated diamond(111)", "semiconductor": "diamond", "semiconductor_face": "(111)", "contact": "Ni2Si", "contact_structure": "Co₂Si type", "contact_space_group": "Pnma", "spin": "none, so any magnetic order is left out", "terminating_element": "N", "segregated_element": null, "method": "Periodic cells of alternating semiconductor and contact, each with two interfaces and its own orientation of the contact, which takes the strain. The learned potential PET-MAD chose each cell's endings and arrangement. Our DFT code then relaxed all but the semiconductor's middle in r²SCAN (PAW, 480 eV). A barrier joins r²SCAN's Fermi level to the bulk's HSE06 band edges through the electrostatic potential in that middle, with spin–orbit coupling in the valence edge. It and the interface energy are means of the cell's two interfaces. The interface energy is against the bulk semiconductor and the strained contact, whose strain energy is the learned potential's, at the chemical potentials given, which are in the middle of any range that is left free, and against the pure element for any added atoms. That with no reservoir has each cell at the potentials that favour it least, of those that the two crystals allow. A relaxation has settled once its forces are under 0.12 eV/Å and the next step promises under 0.03 eV, or once they are under 0.35 eV/Å and two steps have gained under 0.03 eV.", "check_against_measurements": {"summary": "This method failed its comparison with measurements on such contacts. Against published hole barriers of 38 contacts on bare or terminated diamond, it was 0.62 eV off (root mean square), and 0.31 eV too high on average. The difference between two contacts or terminations was 0.66 eV off, which ties with the 0.67 eV of predicting none. Compounds and interface energies are unchecked. That comparison came before terminated faces were made to keep their order, and a rerun of most of those cases was no better. The calculated gap is 5.30 eV, against a measured 5.47 (as quoted by Baumann and Nemanich, Journal of Applied Physics 83, 2072, 1998). So these values are this method's, and aren't known to be a real contact's.", "properties": {}}, "notes": ["every interface is clean and at 0 K; the search lets the outer 3 to 4 Å of each crystal mix, which for a reactive metal can take up most or all of the contact, as that may be only 11 Å thick", "the search is short and can miss the lowest arrangement, and the barriers have no image lowering or band bending", "the k-mesh is shifted to leave out the zone's centre, so states at a band's very edge aren't sampled; a negative barrier means that the Fermi level lies in the band, and its size is rough", "VASP supplied the band edges' small steps from the k-mesh to the true extrema, and the spin–orbit shift", "each face has one terminating atom for each of its outer atoms, and the search favoured arrangements that keep that layer on it under the contact"], "caution": "Some of these results are doubtful; see the notes after them.", "electron_barrier_eV": 0.87, "hole_barrier_eV": 4.43, "hse06_band_gap_eV": 5.3, "interface_energy_J_per_m2": 5.05, "interface_energy_with_no_reservoir_J_per_m2": 5.17, "values_are": "means over the cells", "cells_without_a_result": 0, "barrier_standard_error_eV": 0.12, "barrier_standard_error_is": "from the 0.17 eV by which such a contact's cells usually scatter", "chemical_potentials_against_the_elements_eV": {"C": 0.0, "Ni": -0.4, "Si": -0.79}, "cells": [{"contact_face": "(100)", "contact_strains_percent": [2.1, -6.6], "area_angstrom2": 49.4, "formula": "C162N18Ni42Si20", "electron_barrier_eV": 0.89, "hole_barrier_eV": 4.4, "interface_energy_J_per_m2": 4.79, "rough_electron_barriers_at_the_semiconductors_upper_and_lower_faces_from_the_field_in_its_middle_eV": [0.73, 1.05], "k_mesh": [4, 4, 1], "largest_force_eV_per_angstrom": 0.302, "relaxation_settled": false, "thickest_mixed_layer_angstrom": 0.0, "contact_atoms": 62, "contact_atoms_over_3.6_angstrom_from_the_semiconductors": 58, "structure_from_the_learned_potential": {"lattice_angstrom": [[7.553, 0.0, 0.0], [-3.777, 6.541, 0.0], [-3.158, -0.374, 35.566]], "species": ["Ni", "Ni", "Ni", "Ni", "Ni", "Ni", "Ni", "Ni", "Si", "Si", "Si", "Si", "Ni", "Ni", "Ni", "N", "N", "N", "N", "N", "N", "N", "N", "N", "C", "C", "C", "C", "C", "C", "C", "C", "C", "C", "C", "C", "C", "C", "C", "C", "C", "C", "C", "C", "C", "C", "C", "C", "C", "C", "C", "C", "C", "C", "C", "C", "C", "C", "C", "C", "C", "C", "C", "C", "C", "C", "C", "C", "C", "C", "C", "C", "C", "C", "C", "C", "C", "C", "C", "C", "C", "C", "C", "C", "C", "C", "C", "C", "C", "C", "C", "C", "C", "C", "C", "C", "C", "C", "C", "C", "C", "C", "C", "C", "C", "C", "C", "C", "C", "C", "C", "C", "C", "C", "C", "C", "C", "C", "C", "C", "C", "C", "C", "C", "C", "C", "C", "C", "C", "C", "C", "C", "C", "C", "C", "C", "C", "C", "C", "C", "C", "C", "C", "C", "C", "C", "C", "C", "C", "C", "C", "C", "C", "C", "C", "C", "C", "C", "C", "C", "C", "C", "C", "C", "C", "C", "C", "C", "C", "C", "C", "C", "C", "C", "C", "C", "C", "C", "C", "C", "C", "C", "C", "C", "C", "C", "N", "N", "N", "N", "N", "N", "N", "N", "N", "Ni", "Ni", "Ni", "Si", "Si", "Si", "Si", "Ni", "Ni", "Ni", "Ni", "Ni", "Ni", "Ni", "Ni", "Ni", "Ni", "Si", "Si", "Si", "Si", "Ni", "Ni", "Ni", "Ni", "Ni", "Ni", "Ni", "Ni", "Si", "Si", "Si", "Si", "Ni", "Ni", "Ni", "Ni", "Ni", "Ni", "Ni", "Ni", "Si", "Si", "Si", "Si", "Ni", "Ni"], "cartesian_positions_angstrom": [[1.813, 4.888, -15.124], [-1.799, 4.887, -15.123], [3.784, 1.217, -14.969], [0.017, 1.335, -14.87], [3.782, 3.57, -14.327], [0.005, 3.613, -14.0], [1.914, 0.323, -13.68], [5.66, 0.329, -13.695], [3.785, 5.737, -13.746], [5.672, 2.517, -13.586], [1.892, 2.513, -13.6], [0.012, 5.738, -13.39], [-2.077, 4.563, -12.67], [2.088, 4.563, -12.675], [3.782, 1.684, -12.587], [-2.497, 4.372, -10.575], [2.495, 4.372, -10.567], [3.783, 2.15, -10.556], [1.258, 2.177, -10.486], [-1.256, 2.175, -10.509], [-0.009, 0.008, -10.519], [-0.0, 4.367, -10.477], [1.254, 6.54, -10.483], [-1.255, 6.539, -10.479], [3.777, 5.118, -10.039], [5.06, 2.901, -10.026], [2.506, 2.897, -10.017], [1.25, 0.718, -9.996], [-0.006, 2.906, -9.992], [-1.247, 5.095, -9.987], [6.292, 0.728, -9.996], [1.243, 5.1, -9.985], [3.777, 0.705, -9.976], [3.777, 5.082, -8.49], [5.026, 2.912, -8.482], [2.519, 2.909, -8.469], [-1.265, 5.087, -8.465], [0.003, 2.906, -8.466], [1.258, 0.73, -8.471], [6.295, 0.725, -8.47], [1.264, 5.087, -8.459], [3.776, 0.73, -8.455], [5.038, 1.456, -7.963], [3.775, 3.638, -7.967], [2.524, 5.814, -7.957], [1.258, 3.636, -7.957], [-1.261, 3.632, -7.969], [-0.002, 5.813, -7.957], [2.516, 1.451, -7.956], [-2.522, 5.818, -7.967], [-0.001, 1.45, -7.953], [5.036, 1.456, -6.42], [3.775, 3.629, -6.419], [2.518, 5.812, -6.413], [-0.003, 1.454, -6.412], [2.518, 1.46, -6.412], [-1.265, 3.627, -6.425], [0.001, 5.816, -6.419], [1.258, 3.634, -6.415], [-2.526, 5.814, -6.425], [5.036, 0.002, -5.914], [2.519, 4.359, -5.909], [3.781, 2.179, -5.901], [5.033, 4.362, -5.913], [2.513, -0.002, -5.912], [1.256, 2.181, -5.904], [-3.779, 6.541, -5.907], [-0.008, 4.361, -5.911], [6.291, 2.178, -5.904], [5.033, -0.004, -4.372], [-1.262, 6.54, -4.368], [-3.776, 6.54, -4.367], [-2.517, 4.362, -4.37], [3.776, 2.179, -4.359], [1.256, 2.18, -4.364], [6.295, 2.182, -4.366], [2.516, 4.362, -4.366], [-0.002, 4.362, -4.368], [5.037, 2.908, -3.853], [3.778, 5.088, -3.851], [6.292, 0.726, -3.858], [-0.002, 2.909, -3.852], [-1.26, 5.088, -3.85], [1.257, 0.726, -3.85], [2.516, 2.906, -3.85], [1.256, 5.088, -3.848], [3.776, 0.722, -3.853], [5.036, 2.907, -2.313], [3.777, 5.088, -2.313], [6.294, 0.727, -2.313], [0.0, 2.907, -2.313], [-1.259, 5.088, -2.313], [1.259, 0.727, -2.313], [2.518, 2.907, -2.313], [1.259, 5.088, -2.313], [3.777, 0.727, -2.313], [-1.259, 3.634, -1.799], [-2.518, 5.814, -1.799], [0.0, 1.454, -1.799], [1.259, 3.634, -1.799], [0.0, 5.814, -1.799], [2.518, 1.454, -1.799], [3.777, 3.634, -1.799], [2.518, 5.814, -1.799], [5.036, 1.454, -1.799], [-1.259, 3.634, -0.257], [-2.518, 5.814, -0.257], [0.0, 1.454, -0.257], [1.259, 3.634, -0.257], [0.0, 5.814, -0.257], [2.518, 1.454, -0.257], [3.777, 3.634, -0.257], [2.518, 5.814, -0.257], [5.036, 1.454, -0.257], [0.0, 4.361, 0.257], [-1.259, 6.541, 0.257], [1.259, 2.18, 0.257], [2.518, 4.361, 0.257], [1.259, 6.541, 0.257], [3.777, 2.18, 0.257], [5.036, 4.361, 0.257], [0.0, 0.0, 0.257], [-1.259, 2.18, 0.257], [0.0, 4.361, 1.799], [-1.259, 6.541, 1.799], [1.259, 2.18, 1.799], [2.518, 4.361, 1.799], [1.259, 6.541, 1.799], [3.777, 2.18, 1.799], [5.036, 4.361, 1.799], [0.0, 0.0, 1.799], [-1.259, 2.18, 1.799], [1.259, 5.088, 2.313], [3.777, 0.727, 2.313], [2.518, 2.907, 2.313], [3.777, 5.088, 2.313], [6.294, 0.727, 2.313], [5.036, 2.907, 2.313], [-1.259, 5.088, 2.313], [1.259, 0.727, 2.313], [0.0, 2.907, 2.313], [1.258, 5.089, 3.854], [3.773, 0.727, 3.855], [2.51, 2.907, 3.854], [3.771, 5.085, 3.856], [6.291, 0.726, 3.85], [5.034, 2.905, 3.848], [-1.258, 5.083, 3.85], [1.256, 0.73, 3.851], [-0.005, 2.91, 3.85], [-1.265, 3.633, 4.365], [-2.514, 5.814, 4.357], [-0.005, 5.815, 4.362], [1.253, 3.636, 4.359], [-0.006, 1.455, 4.358], [3.775, 3.627, 4.358], [5.034, 1.453, 4.362], [2.513, 5.816, 4.361], [2.516, 1.452, 4.364], [-1.263, 3.636, 5.905], [3.773, 3.632, 5.902], [1.257, 3.637, 5.903], [0.005, 1.452, 5.898], [2.513, 5.813, 5.902], [-2.522, 5.817, 5.91], [5.03, 1.454, 5.904], [2.523, 1.448, 5.912], [0.0, 5.814, 5.916], [6.297, 2.179, 6.398], [-2.518, 4.364, 6.414], [5.033, 0.005, 6.413], [2.517, 4.36, 6.411], [-0.004, 0.004, 6.409], [1.263, 2.176, 6.416], [3.775, 2.178, 6.419], [-0.007, 4.359, 6.42], [2.514, -0.003, 6.444], [-1.25, 2.184, 7.922], [5.021, 4.353, 7.942], [1.261, 2.193, 7.948], [3.775, 2.193, 7.949], [3.773, 6.533, 7.937], [2.514, 4.353, 7.942], [0.014, 4.364, 7.948], [1.283, 6.545, 7.943], [2.522, 0.009, 8.014], [0.009, 2.918, 8.436], [5.032, 2.907, 8.432], [2.516, 2.906, 8.451], [1.268, 5.094, 8.442], [6.31, 0.728, 8.438], [3.766, 5.085, 8.438], [1.24, 0.736, 8.534], [3.802, 0.735, 8.533], [-1.266, 5.075, 8.521], [-1.255, 4.559, 10.549], [0.8, 0.941, 10.647], [4.24, 0.941, 10.639], [6.302, 2.103, 11.395], [4.404, 5.416, 11.543], [0.64, 5.42, 11.521], [2.522, 2.1, 11.693], [4.423, 3.229, 11.648], [0.624, 3.236, 11.674], [2.521, 6.51, 11.974], [-1.255, 6.468, 12.248], [2.531, 4.231, 12.837], [-1.26, 4.124, 12.935], [4.482, 1.254, 13.093], [0.562, 1.254, 13.097], [0.614, 5.501, 13.889], [-3.125, 5.506, 13.934], [0.625, 3.317, 14.069], [4.418, 3.318, 14.042], [2.528, 0.051, 14.518], [6.294, 0.063, 14.299], [2.528, 2.248, 14.524], [-1.263, 2.232, 14.67], [-1.233, 4.522, 15.429], [2.489, 4.568, 15.388], [4.427, 0.807, 15.629], [0.621, 0.849, 15.603], [0.63, 3.128, 16.412], [4.404, 3.134, 16.362], [0.638, 5.305, 16.677], [4.399, 5.325, 16.553], [2.527, 2.035, 16.868], [6.284, 2.052, 16.977], [-1.256, 6.4, 17.125], [2.516, 6.404, 17.164], [-1.279, 4.12, 17.923], [2.539, 4.084, 17.899], [4.382, 1.286, 18.143], [0.65, 1.232, 18.095], [0.634, 5.506, 19.028], [-3.155, 5.494, 18.864], [0.634, 3.311, 18.97], [4.401, 3.325, 19.237], [2.507, 0.035, 19.471], [6.303, 0.037, 19.491], [2.493, 2.224, 19.613], [-1.237, 2.227, 19.578]]}, "structure_relaxed_in_r2scan": {"lattice_angstrom": [[7.553, 0.0, 0.0], [-3.777, 6.541, 0.0], [-3.152, -0.452, 37.074]], "species": ["Ni", "Ni", "Ni", "Ni", "Ni", "Ni", "Ni", "Ni", "Si", "Si", "Si", "Si", "Ni", "Ni", "Ni", "N", "N", "N", "N", "N", "N", "N", "N", "N", "C", "C", "C", "C", "C", "C", "C", "C", "C", "C", "C", "C", "C", "C", "C", "C", "C", "C", "C", "C", "C", "C", "C", "C", "C", "C", "C", "C", "C", "C", "C", "C", "C", "C", "C", "C", "C", "C", "C", "C", "C", "C", "C", "C", "C", "C", "C", "C", "C", "C", "C", "C", "C", "C", "C", "C", "C", "C", "C", "C", "C", "C", "C", "C", "C", "C", "C", "C", "C", "C", "C", "C", "C", "C", "C", "C", "C", "C", "C", "C", "C", "C", "C", "C", "C", "C", "C", "C", "C", "C", "C", "C", "C", "C", "C", "C", "C", "C", "C", "C", "C", "C", "C", "C", "C", "C", "C", "C", "C", "C", "C", "C", "C", "C", "C", "C", "C", "C", "C", "C", "C", "C", "C", "C", "C", "C", "C", "C", "C", "C", "C", "C", "C", "C", "C", "C", "C", "C", "C", "C", "C", "C", "C", "C", "C", "C", "C", "C", "C", "C", "C", "C", "C", "C", "C", "C", "C", "C", "C", "C", "C", "C", "N", "N", "N", "N", "N", "N", "N", "N", "N", "Ni", "Ni", "Ni", "Si", "Si", "Si", "Si", "Ni", "Ni", "Ni", "Ni", "Ni", "Ni", "Ni", "Ni", "Ni", "Ni", "Si", "Si", "Si", "Si", "Ni", "Ni", "Ni", "Ni", "Ni", "Ni", "Ni", "Ni", "Si", "Si", "Si", "Si", "Ni", "Ni", "Ni", "Ni", "Ni", "Ni", "Ni", "Ni", "Si", "Si", "Si", "Si", "Ni", "Ni"], "cartesian_positions_angstrom": [[1.956, 5.197, -16.244], [-1.948, 5.199, -16.237], [3.768, 1.38, -15.912], [0.012, 1.399, -15.815], [3.78, 3.686, -14.996], [-0.007, 3.808, -14.961], [1.915, 0.48, -14.629], [5.628, 0.481, -14.661], [3.78, 5.903, -14.489], [5.721, 2.631, -14.27], [1.845, 2.637, -14.317], [0.003, 5.94, -13.983], [-1.91, 4.768, -13.746], [1.927, 4.769, -13.745], [3.78, 1.663, -13.498], [-2.518, 4.367, -10.534], [2.511, 4.363, -10.533], [3.779, 2.175, -10.539], [1.257, 2.186, -10.53], [-1.263, 2.179, -10.529], [0.001, -0.002, -10.527], [0.003, 4.36, -10.519], [1.258, 6.545, -10.524], [-1.263, 6.537, -10.518], [3.773, 5.085, -10.03], [5.037, 2.914, -10.033], [2.517, 2.91, -10.034], [1.256, 0.732, -10.025], [-0.005, 2.905, -10.025], [-1.258, 5.084, -10.021], [6.297, 0.726, -10.023], [1.257, 5.093, -10.021], [3.773, 0.72, -10.022], [3.776, 5.087, -8.484], [5.036, 2.905, -8.485], [2.516, 2.906, -8.485], [-1.26, 5.087, -8.476], [-0.001, 2.904, -8.479], [1.258, 0.726, -8.48], [6.295, 0.726, -8.479], [1.257, 5.086, -8.476], [3.775, 0.725, -8.478], [5.035, 1.452, -7.968], [3.777, 3.631, -7.971], [2.518, 5.813, -7.967], [1.257, 3.632, -7.966], [-1.259, 3.632, -7.967], [-0.001, 5.813, -7.964], [2.516, 1.453, -7.967], [-2.52, 5.814, -7.964], [-0.001, 1.451, -7.964], [5.033, 1.449, -6.424], [3.775, 3.627, -6.425], [2.517, 5.808, -6.423], [-0.002, 1.448, -6.42], [2.519, 1.452, -6.424], [-1.26, 3.63, -6.423], [0.0, 5.814, -6.423], [1.258, 3.629, -6.422], [-2.519, 5.808, -6.421], [5.036, -0.004, -5.907], [2.517, 4.355, -5.909], [3.776, 2.175, -5.906], [5.033, 4.355, -5.909], [2.516, -0.002, -5.911], [1.258, 2.175, -5.91], [-3.778, 6.536, -5.907], [-0.001, 4.359, -5.912], [6.292, 2.176, -5.91], [5.033, -0.004, -4.365], [-1.26, 6.536, -4.369], [-3.777, 6.538, -4.365], [-2.517, 4.358, -4.367], [3.776, 2.176, -4.364], [1.258, 2.178, -4.368], [6.294, 2.177, -4.368], [2.516, 4.357, -4.368], [-0.0, 4.355, -4.37], [5.036, 2.904, -3.855], [3.775, 5.083, -3.855], [6.292, 0.724, -3.855], [-0.001, 2.903, -3.854], [-1.258, 5.083, -3.854], [1.259, 0.724, -3.855], [2.517, 2.903, -3.854], [1.257, 5.083, -3.854], [3.774, 0.722, -3.854], [5.036, 2.907, -2.313], [3.777, 5.088, -2.313], [6.294, 0.727, -2.313], [0.0, 2.907, -2.313], [-1.259, 5.088, -2.313], [1.259, 0.727, -2.313], [2.518, 2.907, -2.313], [1.259, 5.088, -2.313], [3.777, 0.727, -2.313], [-1.259, 3.634, -1.799], [-2.518, 5.814, -1.799], [0.0, 1.454, -1.799], [1.259, 3.634, -1.799], [0.0, 5.814, -1.799], [2.518, 1.454, -1.799], [3.777, 3.634, -1.799], [2.518, 5.814, -1.799], [5.036, 1.454, -1.799], [-1.259, 3.634, -0.257], [-2.518, 5.814, -0.257], [0.0, 1.454, -0.257], [1.259, 3.634, -0.257], [0.0, 5.814, -0.257], [2.518, 1.454, -0.257], [3.777, 3.634, -0.257], [2.518, 5.814, -0.257], [5.036, 1.454, -0.257], [0.0, 4.361, 0.257], [-1.259, 6.541, 0.257], [1.259, 2.18, 0.257], [2.518, 4.361, 0.257], [1.259, 6.541, 0.257], [3.777, 2.18, 0.257], [5.036, 4.361, 0.257], [0.0, 0.0, 0.257], [-1.259, 2.18, 0.257], [0.0, 4.361, 1.799], [-1.259, 6.541, 1.799], [1.259, 2.18, 1.799], [2.518, 4.361, 1.799], [1.259, 6.541, 1.799], [3.777, 2.18, 1.799], [5.036, 4.361, 1.799], [0.0, 0.0, 1.799], [-1.259, 2.18, 1.799], [1.259, 5.088, 2.313], [3.777, 0.727, 2.313], [2.518, 2.907, 2.313], [3.777, 5.088, 2.313], [6.294, 0.727, 2.313], [5.036, 2.907, 2.313], [-1.259, 5.088, 2.313], [1.259, 0.727, 2.313], [0.0, 2.907, 2.313], [1.265, 5.086, 3.857], [3.78, 0.726, 3.854], [2.521, 2.908, 3.856], [3.78, 5.086, 3.857], [6.3, 0.726, 3.855], [5.041, 2.906, 3.854], [-1.254, 5.087, 3.854], [1.264, 0.728, 3.853], [0.006, 2.906, 3.854], [-1.253, 3.634, 4.368], [-2.511, 5.815, 4.368], [0.004, 5.815, 4.369], [1.262, 3.632, 4.373], [0.006, 1.452, 4.368], [3.782, 3.631, 4.371], [5.039, 1.451, 4.367], [2.522, 5.815, 4.374], [2.523, 1.451, 4.369], [-1.258, 3.636, 5.91], [3.774, 3.635, 5.912], [1.261, 3.634, 5.914], [0.0, 1.453, 5.908], [2.518, 5.814, 5.916], [-2.518, 5.814, 5.915], [5.034, 1.453, 5.907], [2.518, 1.455, 5.915], [0.002, 5.815, 5.915], [6.294, 2.18, 6.417], [-2.516, 4.362, 6.422], [5.034, 0.002, 6.425], [2.517, 4.361, 6.422], [0.002, 0.002, 6.423], [1.258, 2.178, 6.426], [3.777, 2.179, 6.425], [-0.002, 4.362, 6.424], [2.518, -0.002, 6.439], [-1.263, 2.175, 7.949], [5.027, 4.354, 7.965], [1.256, 2.182, 7.968], [3.776, 2.181, 7.967], [3.769, 6.535, 7.963], [2.516, 4.358, 7.964], [0.002, 4.351, 7.966], [1.259, 6.535, 7.967], [2.513, 0.002, 8.001], [0.0, 2.906, 8.444], [5.028, 2.909, 8.444], [2.516, 2.907, 8.46], [1.257, 5.078, 8.456], [6.292, 0.718, 8.447], [3.772, 5.081, 8.456], [1.248, 0.728, 8.506], [3.777, 0.727, 8.508], [-1.262, 5.071, 8.528], [-1.263, 4.537, 10.922], [0.703, 1.017, 11.119], [4.339, 1.017, 11.113], [6.296, 2.201, 11.537], [4.369, 5.463, 11.861], [0.667, 5.459, 11.842], [2.52, 2.159, 11.99], [4.418, 3.286, 12.046], [0.612, 3.286, 12.059], [2.51, 6.63, 12.387], [-1.256, 6.508, 12.504], [2.524, 4.272, 13.228], [-1.26, 4.195, 13.302], [4.382, 1.387, 13.584], [0.655, 1.382, 13.592], [0.631, 5.604, 14.192], [-3.138, 5.605, 14.211], [0.631, 3.446, 14.446], [4.416, 3.444, 14.443], [2.52, 0.209, 14.745], [6.296, 0.2, 14.656], [2.522, 2.382, 15.057], [-1.254, 2.343, 15.077], [-1.251, 4.731, 15.806], [2.52, 4.763, 15.814], [4.416, 0.746, 16.118], [0.609, 0.745, 16.127], [0.635, 3.152, 16.696], [4.404, 3.154, 16.694], [0.637, 5.275, 17.146], [4.411, 5.275, 17.15], [2.524, 2.013, 17.275], [6.297, 2.015, 17.299], [-1.253, 6.426, 17.73], [2.52, 6.425, 17.748], [-1.268, 3.993, 18.351], [2.512, 3.983, 18.365], [4.401, 1.572, 18.687], [0.648, 1.561, 18.682], [0.632, 5.688, 19.34], [-3.14, 5.67, 19.356], [0.634, 3.528, 19.84], [4.399, 3.542, 19.855], [2.522, 0.26, 19.977], [6.296, 0.255, 19.984], [2.543, 2.386, 20.466], [-1.274, 2.396, 20.418]]}}, {"contact_face": "(001)", "contact_strains_percent": [6.3, -5.7], "area_angstrom2": 54.9, "formula": "C160N20Ni62Si30", "electron_barrier_eV": 0.84, "hole_barrier_eV": 4.46, "interface_energy_J_per_m2": 5.3, "rough_electron_barriers_at_the_semiconductors_upper_and_lower_faces_from_the_field_in_its_middle_eV": [0.67, 1.01], "k_mesh": [6, 4, 1], "largest_force_eV_per_angstrom": 0.353, "relaxation_settled": false, "thickest_mixed_layer_angstrom": 0.0, "contact_atoms": 92, "contact_atoms_over_3.6_angstrom_from_the_semiconductors": 87, "structure_from_the_learned_potential": {"lattice_angstrom": [[-5.035, 0.0, 0.0], [-1.259, -10.902, 0.0], [-1.05, -4.992, 38.322]], "species": ["Ni", "Ni", "Ni", "Si", "Si", "Si", "Ni", "Ni", "Ni", "Ni", "Ni", "Ni", "Si", "Si", "Si", "Ni", "Ni", "Ni", "N", "N", "N", "N", "N", "N", "N", "N", "N", "N", "C", "C", "C", "C", "C", "C", "C", "C", "C", "C", "C", "C", "C", "C", "C", "C", "C", "C", "C", "C", "C", "C", "C", "C", "C", "C", "C", "C", "C", "C", "C", "C", "C", "C", "C", "C", "C", "C", "C", "C", "C", "C", "C", "C", "C", "C", "C", "C", "C", "C", "C", "C", "C", "C", "C", "C", "C", "C", "C", "C", "C", "C", "C", "C", "C", "C", "C", "C", "C", "C", "C", "C", "C", "C", "C", "C", "C", "C", "C", "C", "C", "C", "C", "C", "C", "C", "C", "C", "C", "C", "C", "C", "C", "C", "C", "C", "C", "C", "C", "C", "C", "C", "C", "C", "C", "C", "C", "C", "C", "C", "C", "C", "C", "C", "C", "C", "C", "C", "C", "C", "C", "C", "C", "C", "C", "C", "C", "C", "C", "C", "C", "C", "C", "C", "C", "C", "C", "C", "C", "C", "C", "C", "C", "C", "C", "C", "C", "C", "C", "C", "C", "C", "C", "C", "C", "C", "C", "C", "C", "C", "N", "N", "N", "N", "N", "N", "N", "N", "N", "N", "Ni", "Ni", "Ni", "Ni", "Ni", "Si", "Si", "Si", "Ni", "Ni", "Ni", "Ni", "Ni", "Ni", "Si", "Si", "Si", "Ni", "Ni", "Ni", "Ni", "Ni", "Ni", "Si", "Si", "Si", "Ni", "Ni", "Ni", "Ni", "Ni", "Ni", "Si", "Si", "Si", "Ni", "Ni", "Ni", "Ni", "Ni", "Ni", "Si", "Si", "Si", "Ni", "Ni", "Ni", "Ni", "Ni", "Ni", "Si", "Si", "Si", "Ni", "Ni", "Ni", "Ni", "Ni", "Ni", "Si", "Si", "Si", "Ni", "Ni", "Ni", "Ni", "Ni", "Ni", "Si", "Si", "Si", "Ni", "Ni", "Ni"], "cartesian_positions_angstrom": [[-2.145, -8.565, -13.633], [-1.166, -1.218, -13.661], [-1.765, -4.966, -13.674], [-3.131, -6.679, -12.71], [-2.436, -2.945, -12.729], [-3.506, -10.288, -12.728], [-4.795, -2.93, -12.536], [-5.519, -6.761, -12.548], [-5.828, -10.305, -12.446], [-3.397, -4.701, -11.673], [-3.043, -1.157, -11.536], [-4.007, -8.42, -11.563], [-0.694, -4.778, -11.607], [-1.493, -8.425, -11.377], [-0.512, -1.204, -11.369], [-2.031, -6.341, -10.608], [-2.607, -10.217, -10.599], [-1.596, -3.084, -10.568], [-2.495, -5.827, -8.519], [-2.518, -10.182, -8.507], [-1.264, -3.611, -8.503], [-3.779, -8.001, -8.452], [-1.258, -7.994, -8.442], [-5.024, -5.815, -8.467], [-3.778, -3.632, -8.462], [-5.028, -1.452, -8.449], [-5.033, -10.177, -8.456], [-2.522, -1.466, -8.459], [-1.239, -5.093, -7.969], [-3.778, -5.08, -7.963], [-3.788, -9.453, -7.948], [-5.027, -2.897, -7.948], [-1.241, -9.452, -7.954], [-3.772, -0.72, -7.944], [-2.52, -7.274, -7.937], [-1.259, -0.74, -7.948], [-5.029, -7.269, -7.943], [-2.529, -2.908, -7.936], [-1.257, -5.084, -6.424], [-3.769, -9.449, -6.415], [-5.03, -7.27, -6.418], [-3.767, -5.092, -6.421], [-1.26, -9.449, -6.415], [-3.778, -0.729, -6.415], [-2.516, -7.268, -6.409], [-5.034, -2.906, -6.416], [-1.254, -0.722, -6.414], [-2.515, -2.908, -6.412], [-1.255, -6.541, -5.912], [-5.032, -4.358, -5.916], [-2.513, -4.36, -5.91], [-5.033, -8.724, -5.904], [-2.516, -8.723, -5.902], [-3.774, -2.179, -5.904], [-3.772, -6.54, -5.909], [-1.256, -2.18, -5.906], [-1.255, -10.899, -5.904], [-3.777, -10.904, -5.91], [-5.031, -8.725, -4.359], [-5.034, -4.36, -4.368], [-2.514, -4.364, -4.368], [-1.257, -6.538, -4.366], [-2.515, -0.001, -4.366], [-5.033, 0.002, -4.362], [-2.516, -8.72, -4.362], [-3.772, -6.541, -4.367], [-1.255, -2.18, -4.364], [-3.775, -2.182, -4.362], [-5.034, -1.453, -3.853], [-2.515, -1.454, -3.854], [-5.032, -10.178, -3.853], [-1.256, -7.994, -3.857], [-2.517, -10.174, -3.854], [-3.774, -7.992, -3.854], [-5.033, -5.812, -3.857], [-2.516, -5.814, -3.853], [-3.774, -3.638, -3.855], [-1.258, -3.635, -3.856], [-5.036, -1.454, -2.313], [-2.518, -1.454, -2.313], [-5.036, -10.175, -2.313], [-1.259, -7.995, -2.313], [-2.518, -10.175, -2.313], [-3.777, -7.995, -2.313], [-5.036, -5.814, -2.313], [-2.518, -5.814, -2.313], [-3.777, -3.634, -2.313], [-1.259, -3.634, -2.313], [-3.777, -0.727, -1.799], [-1.259, -0.727, -1.799], [-3.777, -9.448, -1.799], [-5.036, -7.268, -1.799], [-1.259, -9.448, -1.799], [-2.518, -7.268, -1.799], [-3.777, -5.088, -1.799], [-1.259, -5.088, -1.799], [-2.518, -2.907, -1.799], [-5.036, -2.907, -1.799], [-3.777, -0.727, -0.257], [-1.259, -0.727, -0.257], [-3.777, -9.448, -0.257], [-5.036, -7.268, -0.257], [-1.259, -9.448, -0.257], [-2.518, -7.268, -0.257], [-3.777, -5.088, -0.257], [-1.259, -5.088, -0.257], [-2.518, -2.907, -0.257], [-5.036, -2.907, -0.257], [-3.777, -10.902, 0.257], [-1.259, -10.902, 0.257], [-2.518, -8.722, 0.257], [-3.777, -6.541, 0.257], [-5.036, -8.722, 0.257], [-1.259, -6.541, 0.257], [-2.518, -4.361, 0.257], [-5.036, -4.361, 0.257], [-1.259, -2.18, 0.257], [-3.777, -2.18, 0.257], [-3.777, -10.902, 1.799], [-1.259, -10.902, 1.799], [-2.518, -8.722, 1.799], [-3.777, -6.541, 1.799], [-5.036, -8.722, 1.799], [-1.259, -6.541, 1.799], [-2.518, -4.361, 1.799], [-5.036, -4.361, 1.799], [-1.259, -2.18, 1.799], [-3.777, -2.18, 1.799], [-2.518, -10.175, 2.313], [-5.036, -10.175, 2.313], [-1.259, -7.995, 2.313], [-2.518, -5.814, 2.313], [-3.777, -7.995, 2.313], [-5.036, -5.814, 2.313], [-1.259, -3.634, 2.313], [-3.777, -3.634, 2.313], [-5.036, -1.454, 2.313], [-2.518, -1.454, 2.313], [-2.518, -10.181, 3.85], [-5.037, -10.18, 3.851], [-1.256, -7.999, 3.848], [-2.515, -5.811, 3.857], [-3.779, -7.997, 3.85], [-5.036, -5.811, 3.855], [-1.256, -3.634, 3.862], [-3.777, -3.633, 3.856], [-5.036, -1.451, 3.859], [-2.52, -1.452, 3.856], [-2.517, -7.269, 4.355], [-3.778, -9.453, 4.356], [-1.263, -0.728, 4.373], [-1.258, -9.453, 4.358], [-3.777, -5.088, 4.363], [-5.033, -2.905, 4.369], [-2.517, -2.906, 4.369], [-1.256, -5.089, 4.362], [-3.777, -0.726, 4.371], [-5.035, -7.266, 4.36], [-2.516, -7.274, 5.9], [-1.263, -9.46, 5.895], [-1.261, -5.091, 5.908], [-3.779, -9.458, 5.9], [-5.039, -2.91, 5.913], [-2.522, -2.913, 5.913], [-3.775, -5.085, 5.912], [-1.262, -0.73, 5.918], [-5.036, -7.268, 5.902], [-3.784, -0.73, 5.916], [-2.518, -8.734, 6.4], [-5.042, -8.732, 6.396], [-1.264, -2.182, 6.415], [-3.773, -6.54, 6.408], [-3.783, -10.906, 6.425], [-1.258, -6.542, 6.409], [-2.516, -4.364, 6.428], [-1.266, -10.901, 6.428], [-3.779, -2.182, 6.42], [-5.04, -4.364, 6.427], [-2.525, -8.729, 7.922], [-1.258, -2.172, 7.938], [-5.043, -8.71, 7.921], [-3.769, -6.558, 7.939], [-1.254, -6.565, 7.939], [-3.789, -2.181, 7.946], [-2.523, -4.361, 7.964], [-0.01, -0.014, 7.97], [-2.525, -0.015, 7.971], [-5.028, -4.343, 7.971], [-3.775, -7.996, 8.406], [-1.271, -8.001, 8.418], [-5.044, -1.457, 8.456], [-3.775, -3.629, 8.46], [-2.524, -1.47, 8.463], [-1.276, -3.617, 8.482], [-2.504, -5.842, 8.487], [-2.536, -10.175, 8.502], [-5.027, -5.831, 8.492], [-5.049, -10.169, 8.503], [-4.829, -6.128, 10.498], [-5.116, -9.96, 10.522], [-2.286, -6.129, 10.718], [-2.598, -9.876, 10.719], [-2.01, -2.723, 10.798], [-3.646, -7.963, 11.381], [-3.392, -4.391, 11.54], [-2.688, -0.703, 11.576], [-1.003, -8.02, 11.764], [-0.178, -0.827, 11.741], [-0.648, -4.378, 11.882], [-3.677, -2.476, 12.674], [-4.423, -9.662, 12.754], [-4.161, -6.17, 12.762], [-1.492, -6.182, 12.914], [-1.768, -9.816, 12.887], [-1.016, -2.503, 12.977], [-1.934, -0.595, 13.823], [-2.406, -4.274, 13.787], [-2.786, -7.928, 13.78], [-4.459, -0.64, 14.214], [-4.9, -4.269, 14.278], [-5.318, -7.906, 14.274], [-3.501, -2.541, 15.01], [-3.896, -6.179, 15.039], [-4.334, -9.808, 15.058], [-1.144, -2.453, 15.291], [-1.542, -6.088, 15.264], [-1.925, -9.714, 15.254], [-2.727, -0.803, 16.243], [-3.125, -4.419, 16.231], [-3.525, -8.06, 16.235], [-0.336, -0.694, 16.457], [-0.772, -4.341, 16.482], [-1.172, -7.968, 16.48], [-4.41, -2.611, 17.258], [-4.81, -6.246, 17.265], [-5.232, -9.88, 17.284], [-1.891, -2.614, 17.754], [-2.291, -6.244, 17.741], [-2.716, -9.886, 17.73], [-2.856, -0.699, 18.551], [-3.288, -4.339, 18.526], [-3.691, -7.976, 18.536], [-0.207, -0.799, 18.777], [-0.612, -4.425, 18.784], [-1.029, -8.066, 18.788], [-3.662, -2.457, 19.722], [-4.064, -6.092, 19.727], [-4.477, -9.718, 19.748], [-0.992, -2.544, 19.981], [-1.395, -6.18, 19.968], [-1.831, -9.818, 19.97], [-1.97, -0.633, 20.796], [-2.397, -4.274, 20.754], [-2.788, -7.895, 20.771], [-4.489, -0.633, 21.235], [-4.913, -4.283, 21.244], [-5.294, -7.902, 21.247], [-3.544, -2.561, 22.027], [-3.899, -6.178, 22.036], [-4.339, -9.82, 22.079], [-1.181, -2.488, 22.278], [-1.53, -6.078, 22.257], [-1.953, -9.701, 22.276], [-2.795, -0.832, 23.256], [-3.136, -4.422, 23.237], [-3.546, -8.055, 23.258], [-0.388, -0.729, 23.44], [-0.766, -4.353, 23.511], [-1.132, -7.953, 23.475], [-4.439, -2.626, 24.269], [-4.732, -6.187, 24.282], [-5.327, -9.909, 24.295]]}, "structure_relaxed_in_r2scan": {"lattice_angstrom": [[-5.035, 0.0, 0.0], [-1.259, -10.902, 0.0], [-1.264, -5.074, 39.508]], "species": ["Ni", "Ni", "Ni", "Si", "Si", "Si", "Ni", "Ni", "Ni", "Ni", "Ni", "Ni", "Si", "Si", "Si", "Ni", "Ni", "Ni", "N", "N", "N", "N", "N", "N", "N", "N", "N", "N", "C", "C", "C", "C", "C", "C", "C", "C", "C", "C", "C", "C", "C", "C", "C", "C", "C", "C", "C", "C", "C", "C", "C", "C", "C", "C", "C", "C", "C", "C", "C", "C", "C", "C", "C", "C", "C", "C", "C", "C", "C", "C", "C", "C", "C", "C", "C", "C", "C", "C", "C", "C", "C", "C", "C", "C", "C", "C", "C", "C", "C", "C", "C", "C", "C", "C", "C", "C", "C", "C", "C", "C", "C", "C", "C", "C", "C", "C", "C", "C", "C", "C", "C", "C", "C", "C", "C", "C", "C", "C", "C", "C", "C", "C", "C", "C", "C", "C", "C", "C", "C", "C", "C", "C", "C", "C", "C", "C", "C", "C", "C", "C", "C", "C", "C", "C", "C", "C", "C", "C", "C", "C", "C", "C", "C", "C", "C", "C", "C", "C", "C", "C", "C", "C", "C", "C", "C", "C", "C", "C", "C", "C", "C", "C", "C", "C", "C", "C", "C", "C", "C", "C", "C", "C", "C", "C", "C", "C", "C", "C", "N", "N", "N", "N", "N", "N", "N", "N", "N", "N", "Ni", "Ni", "Ni", "Ni", "Ni", "Si", "Si", "Si", "Ni", "Ni", "Ni", "Ni", "Ni", "Ni", "Si", "Si", "Si", "Ni", "Ni", "Ni", "Ni", "Ni", "Ni", "Si", "Si", "Si", "Ni", "Ni", "Ni", "Ni", "Ni", "Ni", "Si", "Si", "Si", "Ni", "Ni", "Ni", "Ni", "Ni", "Ni", "Si", "Si", "Si", "Ni", "Ni", "Ni", "Ni", "Ni", "Ni", "Si", "Si", "Si", "Ni", "Ni", "Ni", "Ni", "Ni", "Ni", "Si", "Si", "Si", "Ni", "Ni", "Ni", "Ni", "Ni", "Ni", "Si", "Si", "Si", "Ni", "Ni", "Ni"], "cartesian_positions_angstrom": [[-1.936, -8.437, -14.393], [-1.103, -1.173, -14.388], [-1.513, -4.802, -14.398], [-3.006, -6.562, -13.669], [-2.596, -2.936, -13.668], [-3.425, -10.197, -13.658], [-4.868, -2.995, -13.315], [-5.279, -6.625, -13.321], [-5.706, -10.265, -13.32], [-3.414, -4.721, -12.46], [-2.99, -1.086, -12.464], [-3.824, -8.348, -12.459], [-0.718, -4.809, -12.119], [-1.121, -8.44, -12.114], [-0.291, -1.174, -12.106], [-2.103, -6.551, -11.604], [-2.52, -10.179, -11.586], [-1.688, -2.916, -11.603], [-2.518, -5.81, -8.482], [-2.518, -10.171, -8.486], [-1.262, -3.632, -8.477], [-3.77, -7.996, -8.471], [-1.264, -7.987, -8.47], [-5.039, -5.822, -8.476], [-3.776, -3.639, -8.464], [-5.039, -1.454, -8.462], [-5.037, -10.174, -8.467], [-2.516, -1.456, -8.466], [-1.256, -5.09, -7.977], [-3.784, -5.095, -7.973], [-3.779, -9.447, -7.973], [-5.036, -2.908, -7.97], [-1.258, -9.441, -7.977], [-3.777, -0.728, -7.967], [-2.519, -7.261, -7.964], [-1.261, -0.722, -7.97], [-5.033, -7.274, -7.968], [-2.519, -2.909, -7.966], [-1.259, -5.089, -6.43], [-3.776, -9.45, -6.428], [-5.037, -7.27, -6.424], [-3.778, -5.086, -6.427], [-1.263, -9.452, -6.431], [-3.776, -0.731, -6.422], [-2.52, -7.268, -6.42], [-5.036, -2.906, -6.425], [-1.259, -0.726, -6.425], [-2.517, -2.91, -6.422], [-1.26, -6.541, -5.915], [-5.039, -4.359, -5.915], [-2.517, -4.365, -5.912], [-5.038, -8.727, -5.917], [-2.519, -8.724, -5.912], [-3.777, -2.185, -5.908], [-3.78, -6.54, -5.915], [-1.259, -2.18, -5.911], [-1.259, -10.903, -5.913], [-3.776, -10.902, -5.914], [-5.039, -8.72, -4.373], [-5.037, -4.362, -4.371], [-2.52, -4.363, -4.368], [-1.261, -6.542, -4.372], [-2.521, 0.001, -4.37], [-5.037, 0.002, -4.37], [-2.52, -8.721, -4.368], [-3.78, -6.541, -4.372], [-1.261, -2.181, -4.367], [-3.778, -2.181, -4.364], [-5.038, -1.451, -3.854], [-2.519, -1.451, -3.854], [-5.037, -10.173, -3.854], [-1.261, -7.994, -3.854], [-2.521, -10.176, -3.855], [-3.78, -7.994, -3.854], [-5.039, -5.816, -3.855], [-2.52, -5.817, -3.855], [-3.778, -3.636, -3.854], [-1.261, -3.636, -3.855], [-5.036, -1.454, -2.313], [-2.518, -1.454, -2.313], [-5.036, -10.175, -2.313], [-1.259, -7.995, -2.313], [-2.518, -10.175, -2.313], [-3.777, -7.995, -2.313], [-5.036, -5.814, -2.313], [-2.518, -5.814, -2.313], [-3.777, -3.634, -2.313], [-1.259, -3.634, -2.313], [-3.777, -0.727, -1.799], [-1.259, -0.727, -1.799], [-3.777, -9.448, -1.799], [-5.036, -7.268, -1.799], [-1.259, -9.448, -1.799], [-2.518, -7.268, -1.799], [-3.777, -5.088, -1.799], [-1.259, -5.088, -1.799], [-2.518, -2.907, -1.799], [-5.036, -2.907, -1.799], [-3.777, -0.727, -0.257], [-1.259, -0.727, -0.257], [-3.777, -9.448, -0.257], [-5.036, -7.268, -0.257], [-1.259, -9.448, -0.257], [-2.518, -7.268, -0.257], [-3.777, -5.088, -0.257], [-1.259, -5.088, -0.257], [-2.518, -2.907, -0.257], [-5.036, -2.907, -0.257], [-3.777, -10.902, 0.257], [-1.259, -10.902, 0.257], [-2.518, -8.722, 0.257], [-3.777, -6.541, 0.257], [-5.036, -8.722, 0.257], [-1.259, -6.541, 0.257], [-2.518, -4.361, 0.257], [-5.036, -4.361, 0.257], [-1.259, -2.18, 0.257], [-3.777, -2.18, 0.257], [-3.777, -10.902, 1.799], [-1.259, -10.902, 1.799], [-2.518, -8.722, 1.799], [-3.777, -6.541, 1.799], [-5.036, -8.722, 1.799], [-1.259, -6.541, 1.799], [-2.518, -4.361, 1.799], [-5.036, -4.361, 1.799], [-1.259, -2.18, 1.799], [-3.777, -2.18, 1.799], [-2.518, -10.175, 2.313], [-5.036, -10.175, 2.313], [-1.259, -7.995, 2.313], [-2.518, -5.814, 2.313], [-3.777, -7.995, 2.313], [-5.036, -5.814, 2.313], [-1.259, -3.634, 2.313], [-3.777, -3.634, 2.313], [-5.036, -1.454, 2.313], [-2.518, -1.454, 2.313], [-2.518, -10.171, 3.854], [-5.037, -10.172, 3.853], [-1.258, -7.99, 3.854], [-2.519, -5.814, 3.854], [-3.777, -7.988, 3.854], [-5.036, -5.814, 3.854], [-1.26, -3.631, 3.854], [-3.778, -3.634, 3.854], [-5.036, -1.455, 3.857], [-2.52, -1.453, 3.856], [-2.517, -7.266, 4.372], [-3.778, -9.444, 4.363], [-1.26, -0.723, 4.369], [-1.258, -9.445, 4.368], [-3.777, -5.087, 4.37], [-5.036, -2.909, 4.369], [-2.52, -2.907, 4.368], [-1.259, -5.085, 4.366], [-3.779, -0.722, 4.371], [-5.035, -7.266, 4.373], [-2.515, -7.266, 5.914], [-1.261, -9.447, 5.908], [-1.256, -5.087, 5.91], [-3.778, -9.449, 5.905], [-5.033, -2.913, 5.913], [-2.517, -2.909, 5.909], [-3.777, -5.09, 5.913], [-1.26, -0.729, 5.916], [-5.036, -7.263, 5.915], [-3.78, -0.726, 5.916], [-2.52, -8.724, 6.418], [-5.037, -8.726, 6.418], [-1.257, -2.186, 6.42], [-3.776, -6.538, 6.428], [-3.782, -10.897, 6.428], [-1.254, -6.534, 6.428], [-2.516, -4.363, 6.425], [-1.259, -10.896, 6.428], [-3.776, -2.182, 6.419], [-5.034, -4.369, 6.434], [-2.521, -8.72, 7.952], [-1.257, -2.184, 7.96], [-5.036, -8.705, 7.956], [-3.764, -6.55, 7.968], [-1.264, -6.548, 7.969], [-3.778, -2.175, 7.959], [-2.515, -4.363, 7.965], [-0.016, -0.004, 7.976], [-2.51, -0.007, 7.978], [-5.032, -4.35, 7.982], [-3.771, -7.991, 8.439], [-1.263, -7.992, 8.443], [-5.042, -1.452, 8.458], [-3.775, -3.626, 8.455], [-2.513, -1.456, 8.454], [-1.259, -3.632, 8.469], [-2.51, -5.826, 8.465], [-2.524, -10.177, 8.474], [-5.024, -5.829, 8.54], [-5.045, -10.16, 8.536], [-4.825, -6.09, 10.764], [-5.108, -9.869, 10.748], [-2.268, -6.145, 11.251], [-2.596, -9.77, 11.207], [-1.972, -2.64, 11.364], [-3.759, -7.924, 11.663], [-3.454, -4.352, 11.776], [-2.794, -0.638, 11.818], [-1.016, -8.018, 12.113], [-0.192, -0.764, 12.103], [-0.667, -4.396, 12.242], [-3.756, -2.468, 13.005], [-4.535, -9.685, 13.072], [-4.197, -6.15, 13.09], [-1.482, -6.203, 13.367], [-1.82, -9.816, 13.334], [-0.978, -2.51, 13.4], [-2.071, -0.656, 14.109], [-2.505, -4.3, 14.087], [-2.9, -7.957, 14.081], [-4.592, -0.674, 14.628], [-5.013, -4.307, 14.676], [-5.426, -7.928, 14.646], [-3.555, -2.558, 15.314], [-3.946, -6.194, 15.35], [-4.381, -9.823, 15.356], [-1.253, -2.493, 15.668], [-1.639, -6.116, 15.661], [-2.039, -9.745, 15.643], [-2.812, -0.807, 16.566], [-3.198, -4.418, 16.563], [-3.607, -8.061, 16.563], [-0.484, -0.712, 16.854], [-0.896, -4.349, 16.882], [-1.296, -7.979, 16.867], [-4.483, -2.608, 17.555], [-4.882, -6.239, 17.561], [-5.317, -9.879, 17.565], [-1.96, -2.603, 18.167], [-2.367, -6.23, 18.158], [-2.798, -9.873, 18.147], [-2.992, -0.704, 18.85], [-3.412, -4.339, 18.846], [-3.821, -7.97, 18.847], [-0.272, -0.797, 19.144], [-0.682, -4.428, 19.158], [-1.105, -8.061, 19.15], [-3.738, -2.475, 20.066], [-4.152, -6.108, 20.069], [-4.571, -9.738, 20.063], [-1.01, -2.562, 20.372], [-1.43, -6.198, 20.372], [-1.852, -9.832, 20.361], [-2.044, -0.665, 21.058], [-2.464, -4.299, 21.062], [-2.883, -7.935, 21.063], [-4.556, -0.656, 21.65], [-4.978, -4.291, 21.661], [-5.399, -7.925, 21.658], [-3.526, -2.554, 22.352], [-3.949, -6.189, 22.351], [-4.364, -9.822, 22.346], [-1.21, -2.468, 22.653], [-1.636, -6.106, 22.655], [-2.049, -9.74, 22.647], [-2.772, -0.782, 23.558], [-3.199, -4.42, 23.564], [-3.616, -8.054, 23.559], [-0.457, -0.707, 23.88], [-0.885, -4.343, 23.881], [-1.308, -7.978, 23.884], [-4.461, -2.598, 24.561], [-4.886, -6.235, 24.559], [-5.295, -9.861, 24.557]]}}], "notes_on_the_results": {"notes": ["the relaxation of cells 1 and 2 stopped before it had settled, so those values aren't a fully relaxed interface's", "the search could add or remove atoms at the chemical potentials given, as if from a reservoir, and the interface energy includes what that gained; had the two crystals been their only source, with pure elements left over, the same cells would give 5.17 J/m², or less if those elements reacted in turn"]}, "run_times": ["structure search with the learned potential PET-MAD, 2 runs (242 to 272 atoms): 2,785 to 3,035 s each on 16 vCPUs (AMD EPYC).", "r²SCAN relaxation in our DFT code, 2 runs (242 to 272 atoms): 3,151 to 3,276 s each on 16 vCPUs (Intel Xeon).", "r²SCAN single point in our DFT code, 2 runs (242 to 272 atoms): 2,023 to 10,545 s each on 16 vCPUs (Intel Xeon)."]}